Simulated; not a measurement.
{"formula": "Ba8Au2P", "space_group": "C2/m", "property": "Mössbauer parameters", "of": {"nucleus": "197Au"}, "method": {"name": "r²SCAN", "program": "dft", "known_error": "In our tests on ten salts, and no alloy, its splittings missed the measured ones by 0.4 mm/s on average, and by as much where they were small."}, "notes": ["The parameters are for atoms at rest. They are calculated with harder PAW data than usual. Velocities are for the γ ray of 77.3 keV.", "The hyperfine field rests on the calculated magnetic order, leaves out its orbital and dipolar parts, which can be as large, and isn't given as a value. It has hardly been tested at this nucleus, and may be several times off.", "Spin–orbit coupling is left out, which can move the gradients at and beside Au. In our tests it moved some heavy elements' by next to nothing, and Bi's in Bi₂Se₃ by over half.", "The line was fitted to shifts from −1.47 to +2.45 mm/s, so one outside that range may be further off."], "caution": "Some of these results are doubtful; see the notes after them.", "values": {"sites": {"Au": {"isomer_shift_mm_per_s": null, "quadrupole_splitting_mm_per_s": null, "contact_hyperfine_field_T": null}}}, "structure": {"cell": {"a": 13.951, "b": 10.352, "c": 8.027, "beta": 107.23}, "sites": [["Ba", "4i", 0.1428, 0, 0.7666], ["Ba", "4i", 0.4287, 0, 0.2441], ["Ba", "8j", 0.1402, 0.2035, 0.2565], ["Au", "4i", 0.312, 0, 0.5387], ["P", "2a", 0, 0, 0]], "relaxed_in": "r²SCAN", "starting_structure": "a calculated one from the Alexandria database"}, "ground_state": {"method": "r²SCAN", "program": "dft", "energy_above_hull_meV_per_atom": 54, "magnetic_order": "ferromagnetic", "kind_of_order_is_decided_in_this_method": false}, "notes_on_the_results": {"notes": ["At Au the isomer shift comes out as +7.61 mm/s.", "At Au the quadrupole splitting comes out as 1.45 mm/s in size. That isn't given as a value, since a coarser mesh of k-points changes it by 0.33 mm/s.", "At Au the calculation gives a contact hyperfine field of −0.4 T, counted as positive along the crystal's net spin moment.", "The isomer shift is against a source in Pt, from the density at the nucleus by a straight line that is fitted to the measured shifts of 12 sites. It misses those by nearly a fifth of their range, so the shift isn't given as a value.", "The remaining notes are on the crystal's structure and ground state.", "The magnetic order is undecided, since the lowest states are too close to rank with confidence. DFT often gives a metal weak moments that the real one lacks, so this one's may not be real."]}, "run_times": {"this_property": ["r²SCAN single point with electric field gradients (11 atoms, 336 k-points, spin-polarised, 800 eV cutoff): 22 min on 16 vCPUs (AMD EPYC).", "r²SCAN single point with electric field gradients (11 atoms, 175 k-points, spin-polarised, 800 eV cutoff): 19 min on 32 vCPUs (AMD EPYC).", "Together these used 16 vCPU-hours."]}}